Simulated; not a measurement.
{"formula": "GdVO4", "space_group": "I4_1/amd", "property": "the elastic constants, and the bulk, shear and Young's moduli", "method": {"name": "small strains, starting from the crystal as relaxed in AM05", "program": "VASP 6.6.1", "run_in": "AM05", "as_run": ["VASP strained the relaxed crystal, in AM05."], "in_general": "The cell is strained slightly along each independent direction, its atoms are relaxed, and the elastic constants are read from the stresses, in the ground state's own method and magnetic order. The moduli are Hill's means for a dense polycrystal at 0 K. They say how a perfect crystal gives at first, and nothing of when it yields or breaks. Our DFT code, VASP or ABINIT gives the forces and stresses, and our own scripts fit the constants to them. Outside our DFT code they also relax the atoms, and they correct VASP's stress for its cutoff."}, "notes": ["VASP strained the relaxed crystal, in AM05."], "caution": "Some of these results are doubtful; see the notes after them.", "values": {"bulk_modulus_in_GPa": 127, "shear_modulus_in_GPa": 46, "Young's_modulus_in_GPa": 124}, "structure": {"origin_choice": 2, "cell": {"a": 7.208, "c": 6.297}, "sites": [["Gd", "4a", 0, 0.75, 0.125], ["V", "4b", 0, 0.25, 0.375], ["O", "16h", 0, 0.0675, 0.2021]], "relaxed_in": "AM05", "starting_structure": "a measured one from the Crystallography Open Database"}, "notes_on_the_results": {"notes": ["Elastic constants in GPa (atoms relaxed under strains of about 1%, x along a and y in the plane of a and b): C₁₁ = 223, C₁₂ = 43.8, C₁₃ = 82.3, C₃₃ = 303, C₄₄ = 42.7, C₆₆ = 15.1.", "A polycrystal, by Hill's mean: bulk modulus 127 GPa, shear modulus 46.4 GPa, Young's modulus 124 GPa, Poisson's ratio 0.34. The crystal is so anisotropic that the mean is only a rough guide, since Reuss's and Voigt's bounds put the shear modulus between 36.8 and 56.0 GPa."]}, "run_times": {"this_calculation": ["The learned potential PET-OMat, finite-difference Hessian to precondition DFT's relaxation, 5 runs (12 atoms): 10 to 12 s each on 4 vCPUs (AMD EPYC), summing to 55 s.", "VASP, AM05 relaxation in a fixed cell for the elastic constants, 5 runs (12 atoms, 5×5×5 k-mesh, spin-polarised): from 4.8 min (2 steps) to 9.5 min (3 steps) on 16 vCPUs, summing to 33 min.", "Together these used 8.9 vCPU-hours."]}}